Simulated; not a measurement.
{"formula": "C12H12O2S", "space_group": "P1", "property": "electric field gradients and quadrupole couplings", "method": {"name": "r²SCAN+rVV10", "program": "dft", "known_error": "In our tests on 74 crystals, 83 quadrupole couplings of various elements lay typically 10% from the measured ones, and within 25% four times in five, though small ones can be far off."}, "notes": ["The gradients are for atoms at rest. Vzz is the tensor's principal value of largest size. A coupling is the size of eQVzz/h, for the isotope's tabulated quadrupole moment Q (Stone, IAEA, INDC(NDS)-0833, 2021). A site's number counts its element's sites in the structure's order.", "Our tests had no ²H. Where water or a CH₃, NH₃ or NH₄ group turns, a measured coupling is an average, and can be far smaller.", "The remaining notes are on the crystal's structure and ground state.", "In a crystal of molecules, the gap in r²SCAN+rVV10 was typically 35 to 45% narrower than by G₀W₀ in our tests."], "caution": "Some of these results are doubtful; see the notes after them.", "structure": {"cell": {"a": 6.606, "b": 7.432, "c": 11.516, "alpha": 73.72, "beta": 79.9, "gamma": 74.74}, "sites": [["C", "1a", 0, 0, 0], ["C", "1a", -0.0188, 0.7183, 0.5223], ["C", "1a", 0.0613, 0.836, 0.4022], ["C", "1a", 0.1232, 0.6146, -0.0114], ["C", "1a", 0.1186, 0.6167, 0.6176], ["C", "1a", 0.2175, 0.7159, 0.326], ["C", "1a", 0.2346, 0.5192, 0.3479], ["C", "1a", 0.3325, 0.033, 0.7088], ["C", "1a", 0.3506, 0.8033, 0.2298], ["C", "1a", 0.3874, 0.4076, 0.2817], ["C", "1a", 0.4351, 0.0916, 0.1022], ["C", "1a", 0.4548, 0.1533, 0.6127], ["C", "1a", 0.5064, 0.6922, 0.1639], ["C", "1a", 0.5254, 0.494, 0.1915], ["C", "1a", 0.6591, 0.1288, 0.6249], ["C", "1a", 0.652, 0.8203, 0.4352], ["C", "1a", 0.7423, 0.2581, 0.8296], ["C", "1a", 0.7409, 0.9851, 0.7364], ["C", "1a", 0.7777, 0.709, 0.5371], ["C", "1a", 0.8105, 0.324, 0.9148], ["C", "1a", 0.8044, 0.0655, 0.8269], ["C", "1a", 0.7984, 0.2296, 0.5321], ["C", "1a", 0.9389, 0.1944, 0.9993], ["C", "1a", 0.9335, 0.9363, 0.9138], ["H", "1a", 0.0458, 0.5927, 0.0822], ["H", "1a", 0.0416, 0.5315, 0.7007], ["H", "1a", 0.0958, 0.9004, 0.0682], ["H", "1a", 0.1318, 0.9453, 0.4156], ["H", "1a", 0.1597, 0.4818, 0.9592], ["H", "1a", 0.1277, 0.4503, 0.4185], ["H", "1a", 0.2684, 0.6613, 0.9844], ["H", "1a", 0.2124, 0.121, 0.7612], ["H", "1a", 0.2491, 0.9577, 0.6707], ["H", "1a", 0.3769, 0.2447, 0.0954], ["H", "1a", 0.3984, 0.2541, 0.3017], ["H", "1a", 0.3796, 0.2549, 0.5362], ["H", "1a", 0.4112, 0.0567, 0.0202], ["H", "1a", 0.5054, 0.9121, 0.466], ["H", "1a", 0.6029, 0.0509, 0.1139], ["H", "1a", 0.6109, 0.7589, 0.0909], ["H", "1a", 0.6473, 0.4078, 0.1408], ["H", "1a", 0.6058, 0.7242, 0.3929], ["H", "1a", 0.6386, 0.3579, 0.7646], ["H", "1a", 0.7036, 0.6262, 0.6189], ["H", "1a", 0.7211, 0.3354, 0.4549], ["H", "1a", 0.7619, 0.4753, 0.9147], ["H", "1a", 0.8761, 0.8776, 0.7105], ["H", "1a", 0.9898, 0.2413, 0.0682], ["O", "1a", 0.3032, 0.6229, 0.6109], ["O", "1a", 0.3157, 0.9979, 0.2069], ["O", "1a", 0.9856, 0.7502, 0.9059], ["O", "1a", 0.988, 0.2011, 0.5371], ["S", "1a", 0.5253, 0.8585, 0.8038], ["S", "1a", 0.8185, 0.968, 0.3289]], "relaxed_in": "r²SCAN+rVV10", "starting_structure": "a measured one from the Crystallography Open Database"}, "values": {"sites": {"C1": {"Vzz_1e21_V_per_m2": 2.1, "asymmetry": 0.24}, "C2": {"Vzz_1e21_V_per_m2": 2.02, "asymmetry": 0.88}, "C3": {"Vzz_1e21_V_per_m2": 2.45, "asymmetry": 0.57}, "C4": {"Vzz_1e21_V_per_m2": 4.59, "asymmetry": 0.1}, "C5": {"Vzz_1e21_V_per_m2": 4.82, "asymmetry": 0.15}, "C6": {"Vzz_1e21_V_per_m2": 1.78, "asymmetry": 0.8}, "C7": {"Vzz_1e21_V_per_m2": 3.08, "asymmetry": 0.12}, "C8": {"Vzz_1e21_V_per_m2": 2.52, "asymmetry": 0.2}, "C9": {"Vzz_1e21_V_per_m2": -3.38, "asymmetry": 0.23}, "C10": {"Vzz_1e21_V_per_m2": 2.5, "asymmetry": 0.16}, "C11": {"Vzz_1e21_V_per_m2": 4.74, "asymmetry": 0.01}, "C12": {"Vzz_1e21_V_per_m2": 4.16, "asymmetry": 0.36}, "C13": {"Vzz_1e21_V_per_m2": 1.99, "asymmetry": 0.31}, "C14": {"Vzz_1e21_V_per_m2": 2.99, "asymmetry": 0.14}, "C15": {"Vzz_1e21_V_per_m2": 2.03, "asymmetry": 0.91}, "C16": {"Vzz_1e21_V_per_m2": 2.35, "asymmetry": 0.19}, "C17": {"Vzz_1e21_V_per_m2": 2.81, "asymmetry": 0.12}, "C18": {"Vzz_1e21_V_per_m2": 2.47, "asymmetry": 0.54}, "C19": {"Vzz_1e21_V_per_m2": 4.18, "asymmetry": 0.36}, "C20": {"Vzz_1e21_V_per_m2": 2.5, "asymmetry": 0.11}, "C21": {"Vzz_1e21_V_per_m2": 1.81, "asymmetry": 0.7}, "C22": {"Vzz_1e21_V_per_m2": 4.96, "asymmetry": 0.18}, "C23": {"Vzz_1e21_V_per_m2": 2.87, "asymmetry": 0.16}, "C24": {"Vzz_1e21_V_per_m2": -3.43, "asymmetry": 0.25}, "H1": {"Vzz_1e21_V_per_m2": 2.65, "asymmetry": 0.08, "isotope": "2H", "quadrupole_coupling_size_MHz": 0.183, "highest_NQR_line_MHz": 0.141}, "H2": {"Vzz_1e21_V_per_m2": 2.41, "asymmetry": 0.05, "isotope": "2H", "quadrupole_coupling_size_MHz": 0.166, "highest_NQR_line_MHz": 0.127}, "H3": {"Vzz_1e21_V_per_m2": 2.91, "asymmetry": 0.09, "isotope": "2H", "quadrupole_coupling_size_MHz": 0.201, "highest_NQR_line_MHz": 0.155}, "H4": {"Vzz_1e21_V_per_m2": 2.66, "asymmetry": 0.01, "isotope": "2H", "quadrupole_coupling_size_MHz": 0.184, "highest_NQR_line_MHz": 0.139}, "H5": {"Vzz_1e21_V_per_m2": 2.78, "asymmetry": 0.09, "isotope": "2H", "quadrupole_coupling_size_MHz": 0.192, "highest_NQR_line_MHz": 0.149}, "H6": {"Vzz_1e21_V_per_m2": 2.73, "asymmetry": 0.05, "isotope": "2H", "quadrupole_coupling_size_MHz": 0.189, "highest_NQR_line_MHz": 0.144}, "H7": {"Vzz_1e21_V_per_m2": 2.66, "asymmetry": 0.08, "isotope": "2H", "quadrupole_coupling_size_MHz": 0.184, "highest_NQR_line_MHz": 0.142}, "H8": {"Vzz_1e21_V_per_m2": 2.68, "asymmetry": 0.03, "isotope": "2H", "quadrupole_coupling_size_MHz": 0.186, "highest_NQR_line_MHz": 0.14}, "H9": {"Vzz_1e21_V_per_m2": 2.73, "asymmetry": 0.02, "isotope": "2H", "quadrupole_coupling_size_MHz": 0.189, "highest_NQR_line_MHz": 0.142}, "H10": {"Vzz_1e21_V_per_m2": 2.81, "asymmetry": 0.08, "isotope": "2H", "quadrupole_coupling_size_MHz": 0.194, "highest_NQR_line_MHz": 0.15}, "H11": {"Vzz_1e21_V_per_m2": 2.89, "asymmetry": 0.07, "isotope": "2H", "quadrupole_coupling_size_MHz": 0.2, "highest_NQR_line_MHz": 0.154}, "H12": {"Vzz_1e21_V_per_m2": 2.82, "asymmetry": 0.02, "isotope": "2H", "quadrupole_coupling_size_MHz": 0.195, "highest_NQR_line_MHz": 0.147}, "H13": {"Vzz_1e21_V_per_m2": 2.63, "asymmetry": 0.09, "isotope": "2H", "quadrupole_coupling_size_MHz": 0.182, "highest_NQR_line_MHz": 0.14}, "H14": {"Vzz_1e21_V_per_m2": 2.74, "asymmetry": 0.03, "isotope": "2H", "quadrupole_coupling_size_MHz": 0.19, "highest_NQR_line_MHz": 0.143}, "H15": {"Vzz_1e21_V_per_m2": 2.65, "asymmetry": 0.08, "isotope": "2H", "quadrupole_coupling_size_MHz": 0.183, "highest_NQR_line_MHz": 0.141}, "H16": {"Vzz_1e21_V_per_m2": 2.9, "asymmetry": 0.09, "isotope": "2H", "quadrupole_coupling_size_MHz": 0.201, "highest_NQR_line_MHz": 0.155}, "H17": {"Vzz_1e21_V_per_m2": 2.89, "asymmetry": 0.06, "isotope": "2H", "quadrupole_coupling_size_MHz": 0.2, "highest_NQR_line_MHz": 0.153}, "H18": {"Vzz_1e21_V_per_m2": 2.67, "asymmetry": 0.02, "isotope": "2H", "quadrupole_coupling_size_MHz": 0.185, "highest_NQR_line_MHz": 0.14}, "H19": {"Vzz_1e21_V_per_m2": 2.81, "asymmetry": 0.06, "isotope": "2H", "quadrupole_coupling_size_MHz": 0.194, "highest_NQR_line_MHz": 0.149}, "H20": {"Vzz_1e21_V_per_m2": 2.82, "asymmetry": 0.03, "isotope": "2H", "quadrupole_coupling_size_MHz": 0.195, "highest_NQR_line_MHz": 0.148}, "H21": {"Vzz_1e21_V_per_m2": 2.45, "asymmetry": 0.05, "isotope": "2H", "quadrupole_coupling_size_MHz": 0.17, "highest_NQR_line_MHz": 0.13}, "H22": {"Vzz_1e21_V_per_m2": 2.87, "asymmetry": 0.07, "isotope": "2H", "quadrupole_coupling_size_MHz": 0.198, "highest_NQR_line_MHz": 0.152}, "H23": {"Vzz_1e21_V_per_m2": 2.74, "asymmetry": 0.01, "isotope": "2H", "quadrupole_coupling_size_MHz": 0.19, "highest_NQR_line_MHz": 0.143}, "H24": {"Vzz_1e21_V_per_m2": 2.89, "asymmetry": 0.05, "isotope": "2H", "quadrupole_coupling_size_MHz": 0.2, "highest_NQR_line_MHz": 0.152}, "O1": {"Vzz_1e21_V_per_m2": -18.5, "asymmetry": 0.35, "Vzz_axis": "at 90° to its shortest bond (to C)", "isotope": "17O", "quadrupole_coupling_size_MHz": 11.4, "highest_NQR_line_MHz": 3.36}, "O2": {"Vzz_1e21_V_per_m2": 17.0, "asymmetry": 0.68, "Vzz_axis": "at 31° to its shortest bond (to C)", "isotope": "17O", "quadrupole_coupling_size_MHz": 10.5, "highest_NQR_line_MHz": 2.94}, "O3": {"Vzz_1e21_V_per_m2": 17.2, "asymmetry": 0.67, "Vzz_axis": "at 31° to its shortest bond (to C)", "isotope": "17O", "quadrupole_coupling_size_MHz": 10.7, "highest_NQR_line_MHz": 2.98}, "O4": {"Vzz_1e21_V_per_m2": -18.1, "asymmetry": 0.29, "Vzz_axis": "at 90° to its shortest bond (to C)", "isotope": "17O", "quadrupole_coupling_size_MHz": 11.2, "highest_NQR_line_MHz": 3.3}, "S1": {"Vzz_1e21_V_per_m2": -26.9, "asymmetry": 0.65, "isotope": "33S", "quadrupole_coupling_size_MHz": 45.2, "highest_NQR_line_MHz": 24.1}, "S2": {"Vzz_1e21_V_per_m2": -26.9, "asymmetry": 0.66, "isotope": "33S", "quadrupole_coupling_size_MHz": 45.1, "highest_NQR_line_MHz": 24.1}}}, "ground_state": {"method": "r²SCAN+rVV10", "program": "dft", "energy_above_hull_meV_per_atom": 217, "magnetic_order": "none"}, "notes_on_the_results": {"notes": ["By Löwdin's projections, O1's p orbital along the axis of Vzz holds 1.86 electrons, and the two across it 1.43 each on average; O3's p orbital along the axis of Vzz holds 1.25 electrons, and the two across it 1.73 each on average; O4's p orbital along the axis of Vzz holds 1.85 electrons, and the two across it 1.44 each on average. These counts move charge from anions to cations, so they compare only between sites with like neighbours, and to about 0.03 electron. In our tests such counts followed large changes of a gradient, but not always those of about 10%.", "Where the asymmetry is near 1, Vzz's sign and axis say little.", "The remaining notes are on the crystal's structure and ground state.", "Its volume ends 9% smaller than in the measured structure from which it began. The calculation leaves out thermal and zero-point expansion."]}, "run_times": {"this_property": ["r²SCAN+rVV10 single point with electric field gradients (54 atoms, 90 k-points): 50 s on 16 vCPUs (Intel Xeon).", "r²SCAN+rVV10 single point (54 atoms, 90 k-points): 70 s on 16 vCPUs (Intel Xeon).", "Together these used 32 vCPU-minutes."]}}